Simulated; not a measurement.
{"formula": "LaMgPt", "space_group": "P2_1/m", "property": "relaxed structure and formation energy", "method": {"name": "r²SCAN", "program": "our DFT code", "known_error": "On alloys and other crystals with few anions or none in our tests, it missed measured formation enthalpies by 0.05 eV per atom and volumes by 1.5% on average. Its competing phases and elements may have used any of our builds. Put on one zero, their energies agreed within 0.13 meV per atom in nine of ten, but about one magnetic run in fifty ended in another state."}, "notes": ["A learned potential took the relaxation's first steps, and DFT finished it. No distortion of lower symmetry was looked for, except any that an order of spins or orbitals brings, so the crystal may be unstable against one.", "The values with spin–orbit coupling rest on a further run, with no atom moved. All the others leave it out. In our tests on six compounds, our DFT code and VASP differed by 0.01 eV per atom on average in the coupling's effect on the formation energy.", "The hull is built from a list of measured and predicted phases of these elements, in the same method. Most of those were relaxed by a learned potential and then loosely by DFT, which in a few left the potential's cell as it was.", "In our tests the cohesive energies of 22 transition metals missed by 0.4 eV per atom on average, and a compound carries its elements' errors in proportion.", "The states at the Fermi level are averaged over about 0.1 eV.", "A label such as La1 counts that element's sites, in the structure's order.", "The formation energy is relative to double hcp La, hcp Mg and fcc Pt."], "values": {"formation_energy_eV_per_atom": -0.955, "energy_above_hull_meV_per_atom": 0, "cohesive_energy_eV_per_atom": 4.73, "band_gap_eV": 0.0, "states_at_fermi_level_per_eV_per_atom": 0.68, "unenhanced_sommerfeld_coefficient_mJ_per_K2_per_mol_of_atoms": 1.59, "density_g_per_cm3": 8.47, "volume_Å3_per_atom": 23.42, "magnetic_order": "none", "formation_energy_with_spin_orbit_eV_per_atom": -0.938, "band_gap_with_spin_orbit_eV": 0.0, "states_at_fermi_level_with_spin_orbit_per_eV_per_atom": 0.66, "dimensions_of_bonding": 3, "is_polar": false, "nearest_neighbours_Å": {"Mg–Pt": 2.76, "La–Pt": 3.04}, "neighbours": {"La1": "5 Pt (2 at 3.12, 1 at 3.14 and 2 at 3.15 Å), 5 Mg (2 at 3.38, 2 at 3.46 and 1 at 3.78 Å) and 5 La at 3.93 to 4.03 Å", "La2": "5 Pt (2 at 3.09, 2 at 3.13 and 1 at 3.20 Å), 6 Mg at 3.34 to 3.69 Å and 4 La (2 at 3.91, 1 at 3.94 and 1 at 3.95 Å)", "La3": "5 Pt (1 at 3.04, 2 at 3.13 and 2 at 3.15 Å), 7 Mg at 3.37 to 3.44 Å and 3 La (1 at 3.93, 1 at 3.95 and 1 at 4.03 Å)", "Mg1": "4 Pt (2 at 2.76, 1 at 2.95 and 1 at 3.05 Å), 1 Mg at 3.16 Å and 7 La at 3.38 to 3.69 Å", "Mg2": "4 Pt (2 at 2.79, 1 at 2.88 and 1 at 2.93 Å), 3 Mg (2 at 3.02 and 1 at 3.16 Å) and 5 La (1 at 3.34, 2 at 3.35 and 2 at 3.42 Å) [distorted cuboctahedron]", "Mg3": "4 Pt (2 at 2.76, 1 at 2.92 and 1 at 2.93 Å), 2 Mg at 3.10 Å and 5 La (1 at 3.37, 2 at 3.39 and 2 at 3.46 Å)", "Pt1": "4 Mg (2 at 2.76, 1 at 2.92 and 1 at 3.05 Å) and 5 La (2 at 3.13, 1 at 3.14 and 2 at 3.15 Å)", "Pt2": "5 Mg (2 at 2.76, 2 at 2.79 and 1 at 2.88 Å) and 4 La (1 at 3.04, 2 at 3.13 and 1 at 3.20 Å)", "Pt3": "3 Mg (2 at 2.93 and 1 at 2.95 Å) and 6 La (2 at 3.09, 2 at 3.12 and 2 at 3.15 Å)"}, "lowest_mixture_of_other_formulas": [{"formula": "LaMg2Pt", "space_group": "Cmcm", "share_of_atoms": 0.667, "formation_energy_eV_per_atom": -0.753, "structure_is_by_analogy": true}, {"formula": "LaPt", "space_group": "Cmcm", "share_of_atoms": 0.333, "formation_energy_eV_per_atom": -1.273, "structure_is_from": "the Materials Project"}], "energy_above_that_mixture_meV_per_atom": -29}, "structure": {"cell": {"a": 7.62, "b": 4.229, "c": 13.086, "beta": 90.21}, "sites": [["La", "2e", 0.0396, 0.25, 0.3747], ["La", "2e", 0.1628, 0.25, 0.0826], ["La", "2e", 0.5461, 0.25, 0.2868], ["Mg", "2e", 0.1322, 0.25, 0.8008], ["Mg", "2e", 0.4963, 0.25, 0.9176], ["Mg", "2e", 0.6326, 0.25, 0.5395], ["Pt", "2e", 0.2562, 0.25, 0.5797], ["Pt", "2e", 0.7426, 0.25, 0.085], ["Pt", "2e", 0.7538, 0.25, 0.7519]], "relaxed_in": "r²SCAN", "before_relaxation": {"source": "a calculated one from the Alexandria database", "space_group": "P2_1/m", "cell": {"a": 7.621, "b": 4.255, "c": 13.088, "beta": 90.02}, "sites": [["La", "2e", 0.0406, 0.25, 0.3752], ["La", "2e", 0.1616, 0.25, 0.0826], ["La", "2e", 0.5471, 0.25, 0.2868], ["Mg", "2e", 0.1307, 0.25, 0.8], ["Mg", "2e", 0.4963, 0.25, 0.917], ["Mg", "2e", 0.6327, 0.25, 0.5399], ["Pt", "2e", 0.2549, 0.25, 0.581], ["Pt", "2e", 0.7442, 0.25, 0.0838], ["Pt", "2e", 0.7531, 0.25, 0.7514]]}}, "notes_on_the_results": {"notes": ["Another structure of this formula, one built by analogy with a form of PrMgPt, in space group P-62m, lies 5 meV per atom below the crystal, which counts as a tie, and has nearly the same volume.", "No lower state came from starting with parallel or opposed spins."]}, "run_times": {"relaxation_and_ground_state": ["The learned potential PET-MAD, first guess at the structure, which DFT may not use (18 atoms): 13 s on 4 vCPUs (AMD EPYC).", "Our DFT code, r²SCAN single point, 2 runs (18 atoms): 39 s (72 k-points, light settings) and 71 s (24 k-points, spin-polarised) on 4 vCPUs (Intel Xeon).", "Our DFT code, r²SCAN single point, 10 runs (18 atoms): from 10 s to 47 s (both of those: 72 k-points, spin-polarised, light settings) on 16 vCPUs, summing to 4.3 min.", "Our DFT code, r²SCAN relaxation (18 atoms, 100 k-points, 5 steps): 30 s on 16 vCPUs (Intel Xeon).", "Our DFT code, r²SCAN single point with band energies (18 atoms, 135 k-points, bands at 179 k-points): 26 s on 16 vCPUs (Intel Xeon).", "Our DFT code, r²SCAN single point with density of states (18 atoms, 48 k-points, 384-point k-mesh for the density of states): 31 s on 16 vCPUs (Intel Xeon).", "Our DFT code, r²SCAN+SOC single point with density of states (18 atoms, 48 k-points, 384-point k-mesh for the density of states): 2.9 min on 16 vCPUs (Intel Xeon).", "Together these used 2.5 vCPU-hours."]}}